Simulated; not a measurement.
{"formula": "ScMgPdCu", "space_group": "F-43m", "property": "orbital make-up of the electronic states", "method": {"name": "r²SCAN, with Löwdin's projections of the states", "program": "our DFT code", "known_error": "In our tests on 61 crystals, our DFT code and VASP agreed within 0.05 eV on a centre and 1 point on a share nine times in ten, but another choice of orbitals often changes a share by 10 to 60% of itself, and typically moves a centre by 0.1 eV, or by 0.3 for an early metal's d and 0.7 for a metal's p."}, "notes": ["Our DFT code projects the states on free atoms' orbitals, made orthogonal by Löwdin's method, and our own script averages over energy, so counts and shares are approximate.", "A shell's centre is the mean energy of the middle 80% of its filled states, over all its element's atoms, and its marks are the means around their 10% and 90% points. Its count includes its share of the bonds, so a formally empty shell has one too.", "Energies are from the Fermi level, and states are counted down to −12 eV, or −17 for Sc 3d. A shell may have gaps between its marks, so its centre is a mean and needn't be a level. Weight in a distant band can pull a mark far out, and the centre too.", "Densities of states are of both spins, and are converged to about 5%, except beside narrow peaks and in dips. Those at the Fermi level are averaged over about 0.1 eV, so beside a steep edge they take in its tail.", "The d shell of Sc is wide enough to take in part of the neighbours' states, so its weight in the filled states and at the Fermi level can be too high."], "caution": "Some of these results are doubtful; see the notes after them.", "values": {"filled_shells": {"Sc 3d": {"electrons_per_atom": 1.9, "centre_eV": -2.14, "lower_mark_eV": -4.4, "upper_mark_eV": -0.2}, "Pd 4d": {"electrons_per_atom": 9.4, "centre_eV": -3.48, "lower_mark_eV": -4.4, "upper_mark_eV": -2.5}, "Cu 3d": {"electrons_per_atom": 9.8, "centre_eV": -3.17, "lower_mark_eV": -3.9, "upper_mark_eV": -2.6}}, "states_at_the_fermi_level_per_eV_per_atom": 0.6, "mean_states_per_eV_per_atom_in_ranges_from_the_fermi_level": {"−1.5 to 0 eV": 0.45, "−0.3 to 0 eV": 0.63, "0 to 0.3 eV": 0.55, "0 to 1.5 eV": 0.46}, "shares_at_the_fermi_level_percent": {"Sc 3d": 48, "Pd 4d": 7, "Cu 3d": 4, "the rest": 42}, "states_at_the_fermi_level_per_eV_per_atom_of_its_element": {"Sc 3d": 1.15, "Pd 4d": 0.16, "Cu 3d": 0.089}}, "structure": {"cell": {"a": 6.415}, "sites": [["Sc", "4a", 0, 0, 0], ["Mg", "4b", 0.5, 0.5, 0.5], ["Pd", "4c", 0.25, 0.25, 0.25], ["Cu", "4d", 0.75, 0.75, 0.75]], "relaxed_in": "r²SCAN", "starting_structure": "a calculated one from the Open Quantum Materials Database"}, "ground_state": {"method": "r²SCAN", "program": "our DFT code", "energy_above_hull_meV_per_atom": 26, "magnetic_order": "none"}, "notes_on_the_results": {"notes": ["Within 1.5 eV of the Fermi level the density of states, per eV and atom and averaged over about 0.1 eV, is highest (0.67) at +0.70 eV. It stays above half of that from −1.53 to +1.03 eV, which reaches beyond those 1.5 eV. Within 1.5 eV of the Fermi level it is lowest (0.23) at +1.20 eV.", "The rest of the states lies in shells that aren't named, such as most elements' outer s, or in no orbital, as between the atoms. At the Fermi level it is so large that the named shells are a poor description. Most metals' empty p shells aren't projected on, so their neighbours' counts and shares take in part of that weight."]}, "run_times": {"this_property": ["Our DFT code, r²SCAN single point with density of states (4 atoms, 10×10×10 k-mesh, 18×18×18 k-mesh for the density of states): 22 s on 4 vCPUs (AMD EPYC)."]}}